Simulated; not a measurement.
{"material": "amorphous Ta₅₈Bi₂₅Zn₉Al₈ oxide", "nominal_atomic_percent": {"Al": 2.64, "Bi": 8.24, "O": 67.05, "Ta": 19.11, "Zn": 2.97}, "how_its_cells_were_made": "The learned potential PET-MAD-S 1.6 cooled 6 melts of about 100 atoms (starting temperature 4100 to 4400 K) at 90 to 98 K/ps, with its pressure corrected to DFT's, to 45% of their starting temperature, and then to 300 K in a few ps. VASP, in r²SCAN+rVV10 without spin, then relaxed each glass's atoms and volume at 0 K. Springs kept the hot anions from pairing. So fast a quench leaves more disorder than a real glass has, and the composition may really crystallise or unmix.", "cell": "Number 4 of 6. One cell's values scatter about the glass's.", "atoms_in_the_cell": {"Al": 3, "Bi": 8, "O": 67, "Ta": 19, "Zn": 3}, "structure": {"method": "A learned potential's quench, last relaxed in r²SCAN+rVV10 by our DFT code.", "cubic_cell_side_angstrom": 11.017, "positions_angstrom": {"Al": [[3.14, 9.36, 9.44], [8.71, 4.34, 7.53], [10.16, 6.9, 6.43]], "Bi": [[5.84, 1.98, 9.03], [7.43, 8.92, 5.46], [3.72, 6.08, 3.9], [5.38, 3.6, 1.47], [6.6, 9.17, 9.79], [1.83, 9.06, 1.27], [10.45, 0.3, 4.87], [2.89, 0.3, 6.71]], "O": [[4.78, 8.94, 8.71], [9.59, 5.42, 4.05], [5.47, 5.21, 10.69], [7.19, 3.17, 10.22], [6.86, 4.5, 7.94], [5.82, 5.24, 5.25], [5.38, 0.34, 10.4], [2.1, 2.17, 10.72], [0.16, 7.35, 5.06], [5.18, 5.96, 2.06], [10.86, 5.61, 1.59], [6.89, 7.14, 9.03], [0.01, 7.89, 7.64], [10.32, 9.48, 0.23], [2.93, 7.07, 1.87], [8.49, 10.34, 3.58], [3.62, 3.94, 2.98], [8.18, 4.11, 5.79], [4.03, 1.19, 1.98], [5.53, 2.62, 6.42], [10.29, 5.23, 6.96], [2.78, 9.75, 3.09], [9.78, 2.96, 7.88], [7.03, 1.78, 3.92], [1.66, 0.17, 0.65], [4.02, 3.47, 8.38], [1.24, 10.47, 5.65], [5.69, 7.72, 0.5], [10.67, 11.0, 8.48], [8.45, 1.16, 6.51], [10.61, 6.94, 10.27], [3.11, 7.59, 10.11], [9.55, 9.83, 6.21], [3.33, 4.25, 5.59], [9.3, 3.48, 0.64], [4.36, 10.49, 5.39], [1.79, 4.7, 8.13], [10.49, 1.37, 10.82], [8.02, 5.96, 0.42], [8.94, 9.11, 8.99], [2.94, 7.41, 5.78], [5.62, 7.93, 5.99], [2.92, 0.26, 9.27], [5.7, 10.41, 2.95], [8.43, 6.99, 5.96], [3.01, 4.97, 10.96], [1.29, 9.54, 9.73], [7.07, 10.03, 7.6], [6.91, 1.8, 1.27], [7.93, 8.53, 1.52], [10.49, 8.02, 2.65], [4.42, 2.65, 10.69], [0.94, 2.61, 2.83], [7.33, 4.99, 2.81], [7.17, 7.31, 3.68], [3.62, 9.78, 0.23], [8.16, 0.87, 9.43], [3.0, 1.52, 4.42], [1.55, 5.25, 3.85], [1.28, 2.16, 8.41], [4.49, 6.03, 7.71], [2.75, 9.25, 7.55], [0.9, 3.0, 5.63], [8.95, 5.07, 9.26], [8.69, 0.31, 1.3], [0.55, 4.2, 10.21], [10.94, 10.69, 2.77]], "Ta": [[7.62, 5.53, 4.59], [4.23, 7.78, 7.12], [8.5, 1.89, 0.03], [2.54, 3.73, 9.66], [9.56, 9.5, 1.91], [10.16, 5.09, 10.93], [8.77, 10.87, 7.78], [0.91, 0.67, 9.74], [6.96, 6.83, 1.77], [3.96, 11.01, 3.62], [2.14, 3.23, 4.04], [10.65, 8.55, 9.4], [7.2, 0.49, 2.69], [4.0, 6.6, 0.36], [7.04, 5.44, 9.64], [4.79, 4.31, 6.72], [0.43, 3.62, 7.34], [11.01, 6.28, 3.4], [3.64, 0.8, 0.15]], "Zn": [[0.38, 1.29, 1.64], [1.35, 8.55, 6.13], [7.26, 2.38, 5.71]]}}, "density": {"method": "The volume that VASP's r²SCAN+rVV10 gave after the learned potential's quench.", "known_error": "It was 4% from the measured density (root mean square) in 45 oxide glasses and dense films.", "g_per_cm3": 8.02}, "thermal_conductivity": {"method": "Calculated by the harmonic theory of Allen and Feldman, in r²SCAN+rVV10 without spin, by our plane-wave PAW DFT code. That relaxed the cell's atoms again at its volume, to 0.003 eV/Å, and found its force constants by perturbation theory, at 500 eV and Γ. They were interpolated to 4×4×4 wavevectors, with the long-ranged forces of the Born charges. A mode's diffusivity sums its couplings to the others by the heat flux, and we gave that sum's delta function a Gaussian's standard deviation of 1.1 meV, which is four spacings of the lower half of the modes. The modes have Bose–Einstein statistics, and the structure is frozen at every temperature. Anharmonicity, the long free paths of sound waves, any electrons' heat and a film's interfaces are left out.", "known_error": "It usually reads low, and it failed its check on films. For about 55 bulk oxide glasses at room temperature, it gave a median 0.8 of the measured value, and 0.65 to 1.1 for eight in ten. About a quarter of those were measured as diffusivities, which we multiplied by our own heat capacities. For 19 oxide and nitride films the median was 0.8 too, but that range was 0.5 to 1.6, and it predicted the changes between one laboratory's films no better than assuming none. In–Zn and In–Ga–Zn oxides read 0.45 to 0.75, and no oxide of Hf or Zr could be checked. Other temperatures are nearly unchecked, and the cold values can be much lower still, as Si₃N₄'s was at 100 K.", "at_300_k_w_per_m_k": 0.691, "along_x_y_and_z_at_300_k_w_per_m_k": [0.689, 0.653, 0.732], "by_temperature_w_per_m_k": {"100 K": 0.349, "150 K": 0.476, "200 K": 0.571, "250 K": 0.641, "300 K": 0.691, "400 K": 0.757, "500 K": 0.794, "600 K": 0.817}}, "dielectric_response": {"method": "Perturbation theory in r²SCAN+rVV10 by our DFT code, on a shifted 2×2×2 mesh, with the ions' part from the harmonic modes at Γ. One soft mode can dominate that part in a cell.", "known_error": "These weren't themselves checked against measurements. In 356 oxide cells both constants were a median 2% above those of a method in VASP, whose static constant erred by about 25% against measured oxides. That one was 1.6 to 1.8 times too high for five of nine films with much La or Zr, and only 0.4 to 0.6 of the four highest measured constants, those of Nb₂O₅, SrTa₂O₆, LaLuO₃ and a bismuth borate.", "electronic_dielectric_constant": 4.64, "static_dielectric_constant": 24.9, "mean_born_charges_e": {"Al": 3.24, "Bi": 4.49, "O": -2.5, "Ta": 6.05, "Zn": 2.4}}, "run_times": ["r²SCAN+rVV10 relaxation, perturbation theory with a field and Allen–Feldman sums in our DFT code (100 atoms): 632 s on 16 vCPUs (AMD EPYC)."]}